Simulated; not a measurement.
{"formula": "Zn2GeTe4", "space_group": "I-42m", "property": "electronic permittivity and Born charges", "method": {"name": "HSE06 perturbation theory, with the ions held, on the structure from r²SCAN+rVV10", "program": "dft", "known_error": "In our tests of HSE06 on 19 crystals without moments, the electronic permittivity was typically 2% from the measured one, and at worst 35% too low."}, "notes": ["Those differ slightly, which adds to the error of any difference between the runs, and can by itself fail a check.", "The indices and the reflectance, at normal incidence, hold well below the gap and above the vibrations, and the polarisability is by Clausius and Mossotti's relation. A single permittivity is a mean over directions, and the single index and the reflectance follow from the mean electronic permittivity. The principal indices are listed lowest first, and the birefringence is their spread.", "Tensors have x along a and y in the plane of a and b, and a Born tensor is that of the atom at its site's listed position, with a row for each direction of the field.", "The structure's stability wasn't tested in HSE06.", "The values leave out spin–orbit coupling.", "The remaining notes are on the crystal's structure and ground state.", "Without spin–orbit coupling, a narrow gap in r²SCAN+rVV10 of a compound of Sb, Te, Hg or Tl can be too wide as well as too narrow.", "With spin–orbit coupling a gap in r²SCAN+rVV10 is usually too narrow, so it needn't be nearer the real one than the gap without."], "caution": "Some of these results are doubtful; see the notes after them.", "values": {"electronic_permittivity": 8.65, "refractive_index": 2.94, "principal_refractive_indices": [2.918, 2.918, 2.988], "birefringence": 0.07, "reflectance_below_the_gap": 0.243, "electronic_polarisability_Å3_per_formula_unit": 36.3, "electronic_permittivity_tensor": [[8.51, 0, 0], [0, 8.51, 0], [0, 0, 8.93]], "born_charges_e": [{"site": "Zn", "mean": 1.99, "tensor": [[2.04, -0.52, 0], [0.52, 2.04, 0], [0, 0, 1.89]]}, {"site": "Ge", "mean": 2.43, "tensor": [[2.3, 0, 0], [0, 2.3, 0], [0, 0, 2.68]]}, {"site": "Te", "mean": -1.6, "tensor": [[-1.59, 0.33, -0.3], [0.33, -1.59, -0.3], [-0.25, -0.25, -1.61]]}]}, "structure": {"cell": {"a": 6.056, "c": 11.534}, "sites": [["Zn", "4d", 0, 0.5, 0.25], ["Ge", "2a", 0, 0, 0], ["Te", "8i", 0.2398, 0.2398, 0.3828]], "relaxed_in": "r²SCAN+rVV10", "starting_structure": "a calculated one, made by putting other elements into a structure from the Materials Project or the Crystallography Open Database and relaxing it with the learned potential PET-OMat"}, "ground_state": {"method": "r²SCAN+rVV10", "program": "dft", "energy_above_hull_meV_per_atom": 17, "magnetic_order": "none"}, "notes_on_the_results": {"notes": ["The field's first k-mesh was too coarse, so HSE06's response is from a finer one.", "Where the gap without exact exchange is narrow or closed, as it is here, HSE06's electronic permittivity can be far off."]}, "run_times": {"this_property": ["HSE06 single point (7 atoms, 36 k-points): 16 s on 16 vCPUs (Intel Xeon).", "HSE06 DFPT permittivity and Born charges with their ground state (7 atoms, 36 k-points): 13 min on 16 vCPUs (Intel Xeon).", "r²SCAN DFPT permittivity and Born charges with their ground state (7 atoms, 36 k-points): 2.2 min on 4 vCPUs (Intel Xeon).", "r²SCAN DFPT permittivity and Born charges with their ground state (7 atoms, 5×5×5 k-mesh, 7×7×7 k-mesh for the density and further k-points of its own for the field's response): 37 s on 16 vCPUs (AMD EPYC).", "HSE06 DFPT permittivity and Born charges with their ground state (7 atoms, 147 k-points, further k-points of its own for the field's response): 2.3 min on 32 vCPUs (Intel Xeon).", "Together these used 5.2 vCPU-hours."]}}